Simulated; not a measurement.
{"formula": "MoNi6Ga", "space_group": "P4/mmm", "property": "electric field gradients and quadrupole couplings", "method": {"name": "r²SCAN", "program": "our DFT code", "known_error": "In our tests on 74 crystals, 83 quadrupole couplings of various elements lay typically 10% from the measured ones, and within 25% four times in five, though small ones can be far off."}, "notes": ["The gradients are for atoms at rest. Vzz is the tensor's principal value of largest size. A coupling is the size of eQVzz/h, for the isotope's tabulated quadrupole moment Q (Stone, IAEA, INDC(NDS)-0833, 2021). A site's number counts its element's sites in the structure's order."], "caution": "Some of these results are doubtful; see the notes after them.", "values": {"sites": {"Mo": {"Vzz_1e21_V_per_m2": 4.1, "asymmetry": 0.0, "isotope": "95Mo", "quadrupole_coupling_size_MHz": 2.18, "highest_NQR_line_MHz": 0.654}, "Ni1": {"Vzz_1e21_V_per_m2": -2.93, "asymmetry": 0.0, "isotope": "61Ni", "quadrupole_coupling_size_MHz": 11.5, "highest_NQR_line_MHz": 5.73}, "Ni2": {"Vzz_1e21_V_per_m2": -3.22, "asymmetry": 0.0, "isotope": "61Ni", "quadrupole_coupling_size_MHz": 12.6, "highest_NQR_line_MHz": 6.3}, "Ni3": {"Vzz_1e21_V_per_m2": -3.26, "asymmetry": 0.32, "isotope": "61Ni", "quadrupole_coupling_size_MHz": 12.8, "highest_NQR_line_MHz": 6.49}, "Ga": {"Vzz_1e21_V_per_m2": 0.48, "asymmetry": 0.0, "Vzz_axis": "along c", "isotope": "69Ga", "quadrupole_coupling_size_MHz": 1.98, "highest_NQR_line_MHz": 0.992}}}, "structure": {"cell": {"a": 3.563, "c": 7.125}, "sites": [["Mo", "1a", 0, 0, 0], ["Ni", "1c", 0.5, 0.5, 0], ["Ni", "1d", 0.5, 0.5, 0.5], ["Ni", "4i", 0, 0.5, 0.2493], ["Ga", "1b", 0, 0, 0.5]], "relaxed_in": "r²SCAN", "starting_structure": "a calculated one from the Alexandria database"}, "ground_state": {"method": "r²SCAN", "program": "our DFT code", "energy_above_hull_meV_per_atom": 21, "magnetic_order": "none"}, "notes_on_the_results": {"notes": ["By Löwdin's projections, Ga's p orbital along the axis of Vzz holds 0.94 electrons, and the two across it 0.90 each on average. These counts move charge from anions to cations, so they compare only between sites with like neighbours, and to about 0.03 electron. In our tests an imbalance of under 0.2 electron followed the gradient poorly.", "The gradient at Ni1, Ni2 and Ni3 is less sure than the known error says. In our repeats of gradients over 0.3 × 10²¹ V/m² that passed our other checks, our DFT code's and VASP's sizes differed by over a quarter at 17 of 48 sites of Ni and 12 of 44 of Ir, against 4% of all others.", "At Mo, Ni1, Ni2 and Ni3, a coarser mesh of k-points may change the gradient by up to a quarter, or by 0.04 × 10²¹ V/m² where it is small."]}, "run_times": {"this_property": ["Our DFT code, r²SCAN single point with electric field gradients (8 atoms, 4,096 k-points): 23 s on 16 vCPUs (AMD EPYC).", "Our DFT code, r²SCAN single point with electric field gradients (8 atoms, 1,944 k-points): 42 s on 4 vCPUs (AMD EPYC).", "Our DFT code, r²SCAN single point (8 atoms, 968 k-points): 30 s on 4 vCPUs (AMD EPYC).", "Together these used 11 vCPU-minutes."]}}